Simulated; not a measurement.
{"formula": "AuTeCl7", "space_group": "P-1", "property": "relaxed structure and formation energy", "method": {"name": "r²SCAN+rVV10", "program": "dft", "known_error": "On crystals of molecules or chains in our tests, it missed measured formation enthalpies by 0.07 eV per atom and volumes by 3% on average. Its competing phases and elements may have used any of our builds. Put on one zero, their energies agreed within 0.13 meV per atom in nine of ten, but about one magnetic run in fifty ended in another state."}, "notes": ["The values with spin–orbit coupling rest on a further run, with no atom moved. All the others leave it out.", "The hull is built from a list of measured and predicted phases of these elements, in the same method. Most of those were relaxed by a learned potential and then loosely by DFT, which in a few left the potential's cell as it was.", "In our tests the cohesive energies of 22 transition metals missed by 0.4 eV per atom on average, and a compound carries its elements' errors in proportion.", "The cohesive energy is relative to free atoms, and not to free molecules.", "A label such as Cl1 counts that element's sites, in the structure's order.", "The formation energy is relative to fcc Au, trigonal Te and Cl₂ molecules.", "Our list of phases has no other structure of this formula, so none was compared."], "caution": "Some of these results are doubtful; see the notes after them.", "values": {"formation_energy_eV_per_atom": -0.664, "energy_above_hull_meV_per_atom": 0, "cohesive_energy_eV_per_atom": 2.39, "band_gap_eV": 1.65, "gap_is_direct": false, "least_direct_gap_eV": 1.95, "density_g_per_cm3": 3.8, "volume_Å3_per_atom": 27.79, "magnetic_order": "none", "formation_energy_with_spin_orbit_eV_per_atom": -0.666, "band_gap_with_spin_orbit_eV": 1.66, "least_direct_gap_with_spin_orbit_eV": 1.93, "dimensions_of_bonding": 0, "is_polar": false, "nearest_neighbours_Å": {"Au–Cl": 2.29, "Te–Cl": 2.33}, "neighbours": {"Au": "4 Cl (2 at 2.29 and 2 at 2.30 Å) [AuCl₄ square]", "Te": "3 Cl (2 at 2.33 and 1 at 2.34 Å) [TeCl₃ trigonal pyramid]", "Cl1, Cl2, Cl4 and Cl5": "1 Au at 2.29 to 2.30 Å", "Cl3, Cl6 and Cl7": "1 Te at 2.33 to 2.34 Å"}, "shortest_distances_of_other_pairs_Å": {"Au–Au": 3.7}, "lowest_mixture_of_other_formulas": [{"formula": "TeCl4", "space_group": "C2/c", "share_of_atoms": 0.556, "formation_energy_eV_per_atom": -0.803, "structure_is_from": "the Materials Project"}, {"formula": "AuCl3", "space_group": "P2_1/c", "share_of_atoms": 0.444, "formation_energy_eV_per_atom": -0.454, "structure_is_from": "the Materials Project"}], "energy_above_that_mixture_meV_per_atom": -16}, "measured": ["Measured at an unlisted temperature: a = 7.564 Å, b = 7.720 Å, c = 8.964 Å, α = 78.26°, β = 88.84° and γ = 89.35° (Zeitschrift für Naturforschung B 41, 1483, 1986; COD 7209382). The relaxed volume is 2.4% smaller. In the measured cell, the relaxed fractional coordinates put the farthest atom 0.41 Å from its measured place.", "Measured: volume 28.47 Å³/atom (diffraction)."], "structure": {"cell": {"a": 7.486, "b": 7.194, "c": 9.544, "alpha": 76.7, "beta": 89.74, "gamma": 89.27}, "sites": [["Au", "2i", 0.0692, 0.265, 0.4681], ["Te", "2i", 0.3165, 0.7176, 0.2284], ["Cl", "2i", 0.0469, 0.155, 0.7138], ["Cl", "2i", 0.0905, 0.3806, 0.2233], ["Cl", "2i", 0.1921, 0.798, 0.9988], ["Cl", "2i", 0.2296, 0.7902, 0.5516], ["Cl", "2i", 0.3681, 0.3236, 0.4838], ["Cl", "2i", 0.424, 0.4098, 0.8514], ["Cl", "2i", 0.4314, 0.0216, 0.2085]], "relaxed_in": "r²SCAN+rVV10", "before_relaxation": {"source": "a measured one from the Crystallography Open Database", "space_group": "P-1", "cell": {"a": 7.564, "b": 7.72, "c": 8.964, "alpha": 78.26, "beta": 88.84, "gamma": 89.35}, "sites": [["Au", "2i", 0.075, 0.287, 0.4388], ["Te", "2i", 0.3209, 0.7326, 0.2274], ["Cl", "2i", 0.0464, 0.1618, 0.6911], ["Cl", "2i", 0.1054, 0.4141, 0.187], ["Cl", "2i", 0.201, 0.8319, 0.9924], ["Cl", "2i", 0.2177, 0.7523, 0.5903], ["Cl", "2i", 0.3682, 0.3377, 0.4646], ["Cl", "2i", 0.4216, 0.3628, 0.8713], ["Cl", "2i", 0.4246, 0.0061, 0.2423]]}}, "notes_on_the_results": {"notes": ["DFT reaches this structure both by itself and after a learned potential has taken the relaxation's first steps. No distortion of lower symmetry was looked for, except any that an order of spins or orbitals brings, so the crystal may be unstable against one.", "The crystal's relaxation moved far from the starting structure.", "Its cell's b ends 7% shorter than in the measured structure from which it began. The calculation leaves out thermal and zero-point expansion.", "The strongest bonds, judged by their lengths, form separate AuCl₄ and TeCl₃ groups, and the shortest contact between those is Te–Cl at 2.95 Å.", "No moments survive from a start with parallel spins.", "The band gap is indirect, from the zone-boundary point k = (0.5, 0, 0.5) to a point near k = (0, 0.27, 0.25). The least direct gap lies at a point near k = (0.13, 0.08, 0.03). Here k is in the reciprocal axes of the conventional cell.", "In our tests on crystals of molecules, so narrow a gap in r²SCAN+rVV10 was typically 25 to 40% narrower than HSE06's."]}, "run_times": {"relaxation_and_ground_state": ["r²SCAN+rVV10 single point, 2 runs (18 atoms, 3×3×3 k-mesh, spin-polarised): 10 to 12 s each on 16 vCPUs (AMD EPYC).", "r²SCAN+rVV10 single point (18 atoms, 18 k-points): 13 s on 4 vCPUs (Intel Xeon).", "r²SCAN+rVV10 relaxation, 5 runs (18 atoms): from 10 s (24 k-points, 2 steps) to 21 s (18 k-points, 13 steps) on 16 vCPUs (AMD EPYC), summing to 80 s.", "r²SCAN+rVV10 single point with band energies, 3 runs (18 atoms, 24 k-points): from 10 s (bands at 30 k-points) to 21 s (bands at 107 k-points) on 16 vCPUs (AMD EPYC), summing to 44 s.", "r²SCAN+rVV10+SOC single point with band energies (18 atoms, 18 k-points, bands at 13 k-points): 24 s on 16 vCPUs (AMD EPYC).", "Together these used 46 vCPU-minutes."]}}